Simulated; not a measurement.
{"material": "amorphous Si₀.₆Ca₀.₄O₁.₆ on monolayer MoS₂", "family": "amorphous insulators on monolayer channels", "design": {"channel": "MoS2", "host": "Si", "guest": "Ca", "share": 0.4, "nitrogen": 0}, "what": "one cell of amorphous Si₀.₆Ca₀.₄O₁.₆", "formula": "Ca18O72Si27", "method": "Quenched from the melt with the learned potential PET-MAD, which also gave the vibrations, and relaxed with its cell in r²SCAN (our DFT code). The gap with vibrations is from one snapshot, so its difference from the gap at rest is noisy. A gap is at Γ. It passes over one filled level for every 20 anions, and up to as many empty ones that are spread over fewer than ten atoms. The optical permittivity is from r²SCAN in VASP.", "check_against_measurements": {"summary": "This method failed its check, against 20 barriers for holes by photoemission on MoS₂ and WS₂ of one or more layers. A change of insulator was 1.31 eV off (root mean square), where 0.5 was allowed and predicting no change gives 1.28. The values were 1.0 eV off, and the worst, one each of TiO₂ and ZnO, 2.5 eV. Three changes of channel on silica were 0.95 eV off, against 0.57. Six conduction edges by internal photoemission were from 0.4 eV too low to 1.4 eV too high. These figures are from before hydrogen was tethered to the anions in the melt. The channel's gap, which the barrier for electrons subtracts, is unchecked, as are the density, the permittivity and the bonds.", "properties": {}}, "caveats": ["By our own rule, a cell is partly crystallised if its cations' strongest Bragg peak is over half a perfect crystal's. Glassy ones have 0.15 to 0.4 of it, and some lie between.", "The hybrid's gaps of these glasses can miss those of real films by about 2 eV either way. Silica's is 9.9 eV against a measured 8.9 (Afanas'ev and Stesmans, 2000)."], "quench_ps": 14.4, "partly_crystallised": false, "density_g_cm3": 2.563, "optical_permittivity_zz": 2.446, "gap_ev": {"r2scan": 4.835, "hse06": 5.913, "dielectric_dependent_pbe0": 8.206, "dielectric_dependent_pbe0_with_vibrations": 7.79}, "cations": {"Ca": {"anions_around": 5.833, "median_bond_angstrom": 2.382}, "Si": {"anions_around": 4.0, "median_bond_angstrom": 1.626}}, "largest_force_left_ev_angstrom": 0.039, "structure_from_learned_potential": {"lattice_angstrom": [[11.919, 0.0, 0.0], [0.0, 11.919, 0.0], [0.0, 0.0, 11.919]], "sites_fractional": [["O", 0.2842, 0.9917, 0.6162], ["O", 0.8139, 0.2436, 0.687], ["O", 0.3409, 0.7194, 0.9641], ["O", 0.3187, 0.3053, 0.8419], ["Si", 0.1166, 0.3276, 0.587], ["Si", 0.047, 0.6532, 0.4846], ["Ca", 0.9043, 0.6388, 0.2621], ["Si", 0.5374, 0.5496, 0.3805], ["O", 0.2434, 0.3516, 0.5346], ["O", 0.9822, 0.9802, 0.5784], ["O", 0.1086, 0.1924, 0.5985], ["Si", 0.5106, 0.1316, 0.0319], ["Si", 0.2336, 0.9408, 0.7351], ["O", 0.7182, 0.8671, 0.86], ["Ca", 0.2873, 0.1884, 0.6987], ["Si", 0.6951, 0.2661, 0.9583], ["Ca", 0.9221, 0.3849, 0.7881], ["O", 0.0162, 0.3707, 0.5047], ["O", 0.1216, 0.8643, 0.711], ["Ca", 0.2782, 0.0349, 0.9933], ["O", 0.1384, 0.5815, 0.5516], ["Ca", 0.7695, 0.3502, 0.2279], ["O", 0.9843, 0.8112, 0.1637], ["Ca", 0.1042, 0.0812, 0.438], ["O", 0.8914, 0.0167, 0.862], ["O", 0.0493, 0.0353, 0.2571], ["Ca", 0.1518, 0.8416, 0.2658], ["Si", 0.6171, 0.6324, 0.1759], ["O", 0.1725, 0.1583, 0.0982], ["O", 0.6038, 0.4322, 0.3991], ["O", 0.1114, 0.3788, 0.711], ["O", 0.9676, 0.6253, 0.0618], ["O", 0.6861, 0.3496, 0.0598], ["Ca", 0.1886, 0.5571, 0.7339], ["O", 0.4023, 0.2162, 0.0227], ["O", 0.1566, 0.4097, 0.2631], ["O", 0.599, 0.1721, 0.9376], ["O", 0.8093, 0.1949, 0.9656], ["O", 0.3978, 0.9585, 0.4207], ["Si", 0.2985, 0.9066, 0.5015], ["Si", 0.646, 0.7619, 0.7959], ["Si", 0.3845, 0.3418, 0.9558], ["O", 0.1229, 0.7592, 0.9853], ["Si", 0.5314, 0.9708, 0.4297], ["O", 0.5546, 0.042, 0.5444], ["O", 0.9003, 0.8386, 0.7339], ["O", 0.4291, 0.5728, 0.4524], ["O", 0.2549, 0.8863, 0.1011], ["Si", 0.3263, 0.2779, 0.4457], ["O", 0.5858, 0.0344, 0.3268], ["Si", 0.0554, 0.1305, 0.1605], ["Ca", 0.6726, 0.5138, 0.9532], ["Si", 0.6672, 0.7681, 0.3606], ["O", 0.4676, 0.0066, 0.0125], ["O", 0.3287, 0.7873, 0.5478], ["O", 0.2126, 0.0506, 0.8103], ["O", 0.9298, 0.4487, 0.257], ["O", 0.9679, 0.0795, 0.0628], ["Si", 0.9823, 0.5097, 0.9885], ["Ca", 0.476, 0.6979, 0.5855], ["O", 0.8629, 0.4724, 0.9419], ["Si", 0.5473, 0.1753, 0.5602], ["O", 0.9903, 0.75, 0.5678], ["Si", 0.6905, 0.2911, 0.7099], ["O", 0.5611, 0.1557, 0.1554], ["O", 0.7645, 0.1537, 0.2546], ["O", 0.4851, 0.4295, 0.9523], ["O", 0.6966, 0.9747, 0.1437], ["Si", 0.3865, 0.7482, 0.8371], ["O", 0.6117, 0.7597, 0.2331], ["O", 0.693, 0.3397, 0.8382], ["O", 0.8778, 0.4898, 0.642], ["Si", 0.9086, 0.4537, 0.5165], ["Ca", 0.8686, 0.9534, 0.2269], ["O", 0.7137, 0.6491, 0.8227], ["O", 0.5699, 0.6525, 0.052], ["Ca", 0.3919, 0.557, 0.0762], ["O", 0.4188, 0.2227, 0.5404], ["O", 0.5209, 0.7796, 0.8539], ["O", 0.8048, 0.3881, 0.4531], ["O", 0.5162, 0.5614, 0.2444], ["O", 0.0708, 0.51, 0.8852], ["Si", 0.0039, 0.8651, 0.6406], ["Ca", 0.9578, 0.1242, 0.6944], ["Si", 0.2433, 0.7606, 0.0557], ["Ca", 0.5826, 0.8599, 0.0454], ["Ca", 0.8065, 0.6663, 0.6462], ["Ca", 0.2494, 0.5249, 0.3893], ["O", 0.9106, 0.8156, 0.9557], ["O", 0.6588, 0.3965, 0.6231], ["O", 0.256, 0.1821, 0.3844], ["Si", 0.9217, 0.1269, 0.944], ["Ca", 0.1464, 0.3262, 0.9312], ["O", 0.1849, 0.9171, 0.4318], ["O", 0.7339, 0.5705, 0.1881], ["Si", 0.8542, 0.8844, 0.8553], ["O", 0.3235, 0.865, 0.8041], ["O", 0.9298, 0.5769, 0.4578], ["O", 0.3651, 0.6484, 0.752], ["O", 0.2526, 0.6721, 0.1559], ["O", 0.0071, 0.2486, 0.2121], ["Ca", 0.2881, 0.28, 0.2044], ["Si", 0.676, 0.3659, 0.4911], ["O", 0.0377, 0.4122, 0.0712], ["O", 0.6408, 0.7689, 0.6623], ["O", 0.0024, 0.2059, 0.8703], ["Si", 0.0368, 0.3851, 0.209], ["O", 0.5859, 0.2037, 0.6882], ["O", 0.2912, 0.3951, 0.0423], ["Si", 0.9991, 0.7572, 0.0417], ["Si", 0.6579, 0.0818, 0.2194], ["O", 0.0853, 0.6882, 0.362], ["O", 0.7967, 0.7958, 0.3482], ["O", 0.3735, 0.365, 0.357], ["O", 0.6365, 0.2364, 0.4769], ["O", 0.636, 0.6438, 0.4176], ["O", 0.5888, 0.848, 0.4395]]}, "structure_after_r2scan": {"lattice_angstrom": [[11.808, -0.195, -0.11], [-0.195, 12.09, -0.038], [-0.11, -0.038, 11.946]], "sites_fractional": [["O", 0.2833, 0.9916, 0.6165], ["O", 0.8153, 0.2453, 0.68], ["O", 0.3391, 0.7254, 0.9606], ["O", 0.3263, 0.2829, 0.8654], ["Si", 0.1175, 0.3247, 0.5915], ["Si", 0.0472, 0.6513, 0.4831], ["Ca", 0.9022, 0.6358, 0.2577], ["Si", 0.5369, 0.556, 0.3786], ["O", 0.2436, 0.3509, 0.5375], ["O", 0.982, 0.9728, 0.582], ["O", 0.1067, 0.1914, 0.6021], ["Si", 0.5169, 0.1438, 0.0464], ["Si", 0.2359, 0.9387, 0.7354], ["O", 0.7208, 0.8685, 0.8524], ["Ca", 0.2908, 0.1856, 0.708], ["Si", 0.6986, 0.2657, 0.952], ["Ca", 0.9253, 0.3826, 0.7846], ["O", 0.0164, 0.3687, 0.5093], ["O", 0.1237, 0.8587, 0.7111], ["Ca", 0.2759, 0.0468, 0.0006], ["O", 0.1381, 0.5806, 0.5503], ["Ca", 0.7883, 0.3031, 0.2266], ["O", 0.993, 0.8109, 0.1639], ["Ca", 0.0989, 0.0759, 0.4397], ["O", 0.9003, 0.0111, 0.8532], ["O", 0.0423, 0.0487, 0.2569], ["Ca", 0.1643, 0.8297, 0.2667], ["Si", 0.611, 0.6446, 0.1721], ["O", 0.1644, 0.1676, 0.0982], ["O", 0.5988, 0.4426, 0.4076], ["O", 0.1183, 0.3774, 0.7153], ["O", 0.9736, 0.6288, 0.0578], ["O", 0.7163, 0.3452, 0.0561], ["Ca", 0.1857, 0.5636, 0.7315], ["O", 0.411, 0.2276, 0.0617], ["O", 0.1489, 0.4075, 0.2635], ["O", 0.5813, 0.1926, 0.9383], ["O", 0.7937, 0.172, 0.9484], ["O", 0.3943, 0.9488, 0.4205], ["Si", 0.293, 0.905, 0.5038], ["Si", 0.6453, 0.7594, 0.7996], ["Si", 0.3907, 0.3383, 0.9751], ["O", 0.123, 0.7696, 0.9797], ["Si", 0.5291, 0.9683, 0.4244], ["O", 0.5558, 0.0468, 0.5334], ["O", 0.9031, 0.8273, 0.7348], ["O", 0.4253, 0.5806, 0.4441], ["O", 0.2634, 0.892, 0.0989], ["Si", 0.3221, 0.2768, 0.4493], ["O", 0.5694, 0.0259, 0.3119], ["Si", 0.0454, 0.1366, 0.1569], ["Ca", 0.6839, 0.5181, 0.971], ["Si", 0.6682, 0.773, 0.3613], ["O", 0.4667, 0.0215, 0.0271], ["O", 0.3189, 0.788, 0.5517], ["O", 0.2166, 0.0453, 0.8129], ["O", 0.9206, 0.447, 0.2477], ["O", 0.9601, 0.08, 0.0578], ["Si", 0.989, 0.5168, 0.9824], ["Ca", 0.4686, 0.7003, 0.5838], ["O", 0.8697, 0.481, 0.9279], ["Si", 0.5442, 0.1766, 0.5541], ["O", 0.9901, 0.7448, 0.5656], ["Si", 0.693, 0.291, 0.7058], ["O", 0.6006, 0.1619, 0.1548], ["O", 0.7811, 0.1167, 0.2758], ["O", 0.4913, 0.4286, 0.968], ["O", 0.6967, 0.9621, 0.1422], ["Si", 0.3867, 0.7513, 0.835], ["O", 0.6019, 0.7651, 0.2378], ["O", 0.7001, 0.3383, 0.8339], ["O", 0.8832, 0.4895, 0.641], ["Si", 0.9106, 0.4516, 0.5159], ["Ca", 0.8729, 0.9439, 0.2284], ["O", 0.7114, 0.6508, 0.834], ["O", 0.5542, 0.663, 0.0517], ["Ca", 0.3849, 0.5632, 0.0735], ["O", 0.4139, 0.2196, 0.5418], ["O", 0.5218, 0.7836, 0.8559], ["O", 0.8037, 0.3847, 0.452], ["O", 0.5197, 0.562, 0.2417], ["O", 0.0826, 0.5172, 0.885], ["Si", 0.0039, 0.8582, 0.6406], ["Ca", 0.9511, 0.1201, 0.6888], ["Si", 0.2447, 0.769, 0.0507], ["Ca", 0.5632, 0.863, 0.0487], ["Ca", 0.8021, 0.6555, 0.6591], ["Ca", 0.2447, 0.5169, 0.3956], ["O", 0.9087, 0.8173, 0.9582], ["O", 0.6608, 0.3957, 0.6223], ["O", 0.2477, 0.1831, 0.3859], ["Si", 0.9166, 0.1226, 0.9366], ["Ca", 0.1484, 0.33, 0.9311], ["O", 0.1789, 0.9158, 0.4314], ["O", 0.7335, 0.5966, 0.166], ["Si", 0.8578, 0.8805, 0.8522], ["O", 0.3303, 0.8665, 0.7987], ["O", 0.9315, 0.5701, 0.4525], ["O", 0.3638, 0.6504, 0.7514], ["O", 0.2502, 0.6815, 0.1504], ["O", 0.9889, 0.2543, 0.1955], ["Ca", 0.2826, 0.2841, 0.21], ["Si", 0.6726, 0.3698, 0.4892], ["O", 0.0393, 0.4203, 0.0662], ["O", 0.6374, 0.7555, 0.6656], ["O", 0.9968, 0.208, 0.8691], ["Si", 0.0293, 0.3892, 0.201], ["O", 0.5864, 0.2029, 0.6824], ["O", 0.2912, 0.3962, 0.0478], ["Si", 0.0012, 0.7608, 0.0403], ["Si", 0.6664, 0.0642, 0.2224], ["O", 0.0872, 0.6852, 0.3613], ["O", 0.7992, 0.7983, 0.3447], ["O", 0.3713, 0.3644, 0.3631], ["O", 0.6277, 0.2427, 0.4687], ["O", 0.6373, 0.6503, 0.417], ["O", 0.5957, 0.8543, 0.4412]]}, "run_times": ["r²SCAN and HSE06 on the channel in our DFT code, 2 runs (3 to 12 atoms): 8 to 30 s each on 16 vCPUs (AMD EPYC, Intel Xeon).", "melt, quench and vibrations of the glass with PET-MAD, 6 runs (117 atoms): 1,856 to 2,880 s each on 4 vCPUs (AMD EPYC).", "r²SCAN relaxation of the glass in our DFT code, 6 runs (117 atoms): 149 to 402 s each on 16 vCPUs (AMD EPYC).", "levels of the glass in our DFT code, once with HSE06 and twice with dielectric-dependent PBE0, 6 runs (117 atoms): 276 to 575 s each on 16 vCPUs (AMD EPYC).", "melt and quench of the film with PET-MAD, 16 runs (142 atoms): 2,393 to 6,678 s each on 4 vCPUs (AMD EPYC).", "relaxation of the sheet on the film with PET-MAD and D3, 16 runs (178 atoms): 488 to 1,239 s each on 4 vCPUs (AMD EPYC).", "r²SCAN+rVV10 relaxation of the stack in our DFT code, 16 runs (178 atoms): 70 to 119 s each on 16 vCPUs (AMD EPYC, Intel Xeon)."]}